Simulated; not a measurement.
{"formula": "SrLa(AsO4)2", "space_group": "I-4", "property": "magnetic moments under pressure", "method": {"name": "r²SCAN, from cells of slightly less and more volume with the shape and atoms relaxed, at 0 K", "program": "dft", "known_error": "In our tests of r²SCAN on three strongly magnetic metals, the net moment's fall with pressure was within 12% of the measured one in two of them, but three times too small in YFe₂, and in 29 crystals whose d ln m/d ln V was 1 or more, another meta-GGA found no magnetic order in half, and typically differed by a factor of two in the rest."}, "notes": ["The remaining notes are on the crystal's structure and ground state.", "r²SCAN can give a metal moments that are too large, or that the real one lacks, and can choose the wrong order."], "caution": "Some of these results are doubtful; see the notes after them.", "values": {"log_moment_slope_with_log_volume": 0.18, "hydrostatic_bulk_modulus_GPa": 106}, "structure": {"cell": {"a": 5.218, "c": 11.997}, "sites": [["Sr", "2a", 0, 0, 0], ["La", "2c", 0, 0.5, 0.25], ["As", "2b", 0, 0, 0.5], ["As", "2d", 0, 0.5, 0.75], ["O", "8g", 0.1192, 0.2433, 0.4222], ["O", "8g", 0.1276, 0.7446, 0.8242]], "relaxed_in": "r²SCAN", "starting_structure": "a calculated one from the Alexandria database"}, "ground_state": {"method": "r²SCAN", "program": "dft", "energy_above_hull_meV_per_atom": 103, "magnetic_order": "ferromagnetic"}, "notes_on_the_results": {"notes": ["With 2% less and more volume (steps of 0.02 in ln V), and the shape and atoms relaxed, in the same magnetic order, the pressure changes by +2.22 and −2.01 GPa, which is a bulk modulus of 106 GPa. Each 1% of volume changes a by 0.30% and c by 0.40%.", "The integral of the spin density's size, which is 0.10 μB per atom, changes by −0.36% when squeezed and by +0.36% when stretched, so d ln m/d ln V is 0.18. The net moment doesn't change.", "Its elastic constants didn't settle whether the structure is mechanically stable, and these results are for it with its symmetry kept.", "The remaining notes are on the crystal's structure and ground state.", "The ground state's Fermi level lies about 0.1 eV below a gap of about 4.8 eV, with 1 hole between them for every 12 atoms. The crystal's carriers and moments are those of holes in its anions' p bands. A functional without exact exchange spreads such holes too far, and so can a hybrid on the same symmetric structure. A real crystal would probably trap them, on single anions or in bonds between two, and not be a magnetic metal."]}, "run_times": {"this_property": ["r²SCAN relaxation in a fixed cell, 5 runs (12 atoms, 600 k-points, spin-polarised): from 15 s (2 steps) to 93 s (3 steps) on 16 vCPUs, summing to 4.3 min."]}}